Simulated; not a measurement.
{"formula": "Ba2TiGe2O8", "space_group": "P4bm", "property": "relaxed structure and ground state", "method": {"name": "RPBE", "program": "dft", "in_general": "The crystal is relaxed with density functional theory in a plane-wave PAW code, using RPBE, a GGA functional, with spin. DFT starts from a learned potential's guess (PET-MAD or PET-OMat) where that lies near the starting structure, and from the starting structure too where the guess goes far. A few collinear magnetic orders are tried wherever a moment survives, and the relaxation keeps the starting symmetry unless such an order lowers it. All this is at 0 K, for perfectly ordered crystals, without zero-point energy, spin–orbit coupling, a Hubbard U or long-range dispersion forces."}, "values": {"volume_Å3_per_atom": 17.1, "density_g_per_cm3": 4.45, "formation_energy_eV_per_atom": -2.333, "band_gap_eV": 3.8, "least_direct_gap_eV": 3.85, "magnetic_order": "none"}, "structure": {"cell": {"a": 8.928, "c": 5.579}, "sites": [["Ba", "4c", 0.1729, 0.6729, 0], ["Ti", "2a", 0, 0, 0.4328], ["Ge", "4c", 0.3673, 0.8673, 0.4713], ["O", "2a", 0, 0, 0.7357], ["O", "2b", 0.5, 0, 0.3361], ["O", "4c", 0.3701, 0.8701, 0.7833], ["O", "8d", 0.0816, 0.1985, 0.3213]], "relaxed_in": "RPBE", "starting_structure": "a measured one from the Crystallography Open Database", "before_relaxation": {"space_group": "Cmm2", "cell": {"a": 12.292, "b": 12.31, "c": 5.366}, "sites": [["Ba", "4d", 0.1723, 0, 0], ["Ba", "4e", 0, 0.3277, 0.0007], ["Ti", "4c", 0.25, 0.25, 0.5377], ["Ge", "4d", 0.3695, 0, 0.5037], ["Ge", "4e", 0, 0.1325, 0.5142], ["O", "2a", 0, 0, 0.6548], ["O", "2b", 0, 0.5, 0.6348], ["O", "4c", 0.25, 0.25, 0.2177], ["O", "4d", 0.3734, 0, 0.189], ["O", "4e", 0, 0.1246, 0.1925], ["O", "8f", 0.1143, 0.1914, 0.6548], ["O", "8f", 0.1922, 0.3924, 0.6368]]}}, "measured": ["Measured at an unlisted temperature, in space group Cmm2: a = 12.292 Å, b = 12.310 Å and c = 5.366 Å (Nippon Kagaku Kaishi, page 1557, 1981; COD 1535735). The relaxed volume is 9.5% larger. The relaxed crystal is more symmetric than the measured one: its cell's shape differs by strains of up to 0.9%, and its atoms are displaced by up to 0.14 Å."], "notes_on_the_results": {"notes": ["Relaxed Ba₂TiGe₂O₈: space group P4bm, 26 atoms in the primitive cell, 17.10 Å³ per atom, 4.45 g/cm³", "The crystal began in space group Cmm2 with 26 atoms in the primitive cell, and ended within 0.03 Å of this higher symmetry.", "Neighbours: Ba has 10 O (8 at 2.77 to 3.11 and 2 at 3.62 Å) and 1 Ge at 3.60 Å [3 more O at 4.30 to 4.38 Å]. Ti has 5 O (1 at 1.69 and 4 at 2.01 Å) [TiO₅ square pyramid]. Ge has 4 O (1 at 1.74, 2 at 1.78 and 1 at 1.84 Å) [GeO₄ tetrahedron, angles 101 to 119°]. O1 has 1 Ti at 1.69 Å and 4 Ba at 3.62 Å. O2 has 2 Ge at 1.84 Å (132° apart) and 2 Ba at 2.88 Å. O3 has 1 Ge at 1.74 Å and 3 Ba (1 at 2.77 and 2 at 2.99 Å). O4 has 1 Ge at 1.78 Å, 1 Ti at 2.01 Å (Ge–O–Ti 134°) and 2 Ba at 2.84 and 3.11 Å. The shortest Ge–Ge distance is 3.35 Å and Ti–Ge 3.49 Å.", "DFT ends in this structure both from the starting structure and from a learned potential's guess.", "Formation energy: −2.333 eV per atom, from bcc Ba (space group Im-3m), hcp Ti (space group P6_3/mmc), Ge (space group Fd-3m) and O₂ molecules.", "Magnetism: no moments survive from a start with parallel spins.", "Band gap (RPBE): 3.80 eV, indirect, from a point near k = (0.25, 0.25, 0) to Γ. At their nearest, the two edges' k-points lie 0.25 Å⁻¹ apart. The least direct gap is 3.85 eV, at Γ. Here k is in the reciprocal axes of the conventional cell."]}, "run_times": {"this_calculation": ["RPBE single point, 2 runs (26 atoms, 24 k-points, spin-polarised): 35 to 36 s each on 4 vCPUs (Intel Xeon).", "RPBE relaxation, 2 runs (26 atoms): 48 s (16 k-points, 6 steps) and 55 s (24 k-points, 9 steps) on 4 vCPUs (Intel Xeon).", "RPBE relaxation (26 atoms, 90 k-points, 2 steps): 17 s on 16 vCPUs (Intel Xeon).", "RPBE single point with band energies (26 atoms, 24 k-points, bands at 25 k-points): 37 s on 4 vCPUs (Intel Xeon).", "RPBE single point with band energies (26 atoms, 24 k-points, bands at 33 k-points): 17 s on 16 vCPUs (Intel Xeon).", "Together these used 23 vCPU-minutes."]}}